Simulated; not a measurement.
{"formula": "MnO2", "space_group": "I4/m", "property": "electronic permittivity and Born charges", "method": {"name": "HSE06 perturbation theory, with the ions held, on the structure from r²SCAN+U (U = 1.7 eV on Mn), in its magnetic order", "program": "dft", "known_error": "In our tests of HSE06 on 15 magnetic insulators, beside four in which it gave no value or didn't finish, the electronic permittivity was typically 6% from the measured one, and no crystal's mean error was much over 10%, except in two compounds of Eu, whose values were 20 and 51% too high."}, "notes": ["The indices and the reflectance, at normal incidence, hold well below the gap and above the vibrations, and the polarisability is by Clausius and Mossotti's relation. A single permittivity is a mean over directions, and the single index and the reflectance follow from the mean electronic permittivity. The principal indices are listed lowest first, and the birefringence is their spread.", "Tensors have x along a and y in the plane of a and b, and a Born tensor is that of the atom at its site's listed position, with a row for each direction of the field. An element's sites are numbered in the structure's order.", "The structure's stability wasn't tested in HSE06.", "The remaining notes are on the crystal's structure and ground state.", "In our tests on oxides, the gap in r²SCAN with a U missed measured ones by 0.5 eV on average, and was about as often too wide as too narrow.", "r²SCAN+U can choose the wrong magnetic order, or give one to a crystal that really has none."], "caution": "The crystal's structure or ground state is in some doubt; see the notes after the results.", "structure": {"cell": {"a": 9.717, "c": 2.863}, "sites": [["Mn", "8h", 0.1513, 0.3323, 0], ["O", "8h", 0.0426, 0.6624, 0], ["O", "8h", 0.2966, 0.6555, 0]], "relaxed_in": "r²SCAN+U (U = 1.7 eV on Mn)", "starting_structure": "a calculated one from the Materials Project"}, "values": {"electronic_permittivity": 6.24, "refractive_index": 2.5, "principal_refractive_indices": [2.372, 2.372, 2.731], "birefringence": 0.359, "reflectance_below_the_gap": 0.183, "electronic_polarisability_Å3_per_formula_unit": 5.13, "electronic_permittivity_tensor": [[5.63, 0, 0], [0, 5.63, 0], [0, 0, 7.46]], "born_charges_e": [{"site": "Mn", "mean": 4.64, "tensor": [[4.78, -1.19, 0], [-1.13, 3.34, 0], [0, 0, 5.8]]}, {"site": "O1", "mean": -2.62, "tensor": [[-4.17, 0.16, 0], [0, -0.68, 0], [0, 0, -3.0]]}, {"site": "O2", "mean": -2.03, "tensor": [[-1.51, -0.9, 0], [-0.79, -1.76, 0], [0, 0, -2.8]]}]}, "measured": ["Measured on MnO2 (phase not stated): refractive index 2.25 (at 589 nm).", "Measured on MnO2 (pyrolusite, P42/mnm): refractive index 2.4 (at 589 nm)."], "ground_state": {"method": "r²SCAN+U", "program": "dft", "energy_above_hull_meV_per_atom": 8, "magnetic_order": "antiferromagnetic"}, "notes_on_the_results": {"notes": ["The remaining notes are on the crystal's structure and ground state.", "The crystal lies 8 meV per atom above another structure of this formula, a measured one (COD 1514234) in space group P4_2/mnm."]}, "run_times": {"this_property": ["HSE06 single point (12 atoms, 48 k-points, spin-polarised): 14 s on 16 vCPUs (AMD EPYC).", "HSE06 DFPT permittivity and Born charges with their ground state (12 atoms, 48 k-points, further k-points of its own for the field's response, spin-polarised): 6.2 min on 16 vCPUs (Intel Xeon).", "Together these used 1.7 vCPU-hours."]}}